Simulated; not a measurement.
{"formula": "Ni14GaAl", "space_group": "P4/mmm", "property": "magnetic moments under pressure", "method": {"name": "r²SCAN, from cells of slightly less and more volume with the shape and atoms relaxed, at 0 K", "program": "dft", "known_error": "In our tests of r²SCAN on three strongly magnetic metals, the net moment's fall with pressure was within 12% of the measured one in two of them, but three times too small in YFe₂, and in 29 crystals whose d ln m/d ln V was 1 or more, another meta-GGA found no magnetic order in half, and typically differed by a factor of two in the rest."}, "notes": ["The remaining notes are on the crystal's structure and ground state.", "r²SCAN can give a metal moments that are too large, or that the real one lacks, and can choose the wrong order."], "values": {"log_moment_slope_with_log_volume": 1.01, "hydrostatic_bulk_modulus_GPa": 207}, "structure": {"cell": {"a": 4.963, "c": 7.013}, "sites": [["Ni", "1a", 0, 0, 0], ["Ni", "1c", 0.5, 0.5, 0], ["Ni", "2e", 0, 0.5, 0.5], ["Ni", "2f", 0, 0.5, 0], ["Ni", "8r", 0.2504, 0.2504, 0.2446], ["Ga", "1b", 0, 0, 0.5], ["Al", "1d", 0.5, 0.5, 0.5]], "relaxed_in": "r²SCAN", "starting_structure": "a calculated one from the Alexandria database"}, "ground_state": {"method": "r²SCAN", "program": "dft", "energy_above_hull_meV_per_atom": 23, "magnetic_order": "ferromagnetic"}, "notes_on_the_results": {"notes": ["With 2% less and more volume (steps of 0.02 in ln V), and the shape and atoms relaxed, in the same magnetic order, the pressure changes by +4.34 and −3.95 GPa, which is a bulk modulus of 207 GPa. Each 1% of volume changes a by 0.35% and c by 0.31%.", "The integral of the spin density's size, which is 0.65 μB per atom, changes by −2.12% when squeezed and by +1.92% when stretched, so d ln m/d ln V is 1.01. The net moment changes by −0.154 and +0.132 μB per formula unit."]}, "run_times": {"this_property": ["r²SCAN relaxation in a fixed cell, 5 runs (16 atoms, 490 k-points, spin-polarised): from 39 s (1 step) to 53 s (3 steps) on 16 vCPUs (Intel Xeon), summing to 3.9 min."]}}